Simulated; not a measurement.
{"formula": "Sc6RhSn2", "space_group": "P-62m", "property": "Mössbauer parameters", "of": {"nucleus": "119Sn"}, "method": {"name": "r²SCAN", "program": "dft", "known_error": "In our tests its isomer shifts missed 27 measured ones by 0.12 mm/s on average, and its splittings were typically a quarter off, and too large for tin(II)."}, "notes": ["The parameters are for atoms at rest. Velocities are for the γ ray of 23.87 keV. The splitting has the sign of eQVzz, for the excited level's tabulated quadrupole moment Q of −132 mb (Stone, IAEA, INDC(NDS)-0833, 2021).", "The hyperfine field rests on the calculated magnetic order, leaves out its orbital and dipolar parts, and isn't given as a value. At Sb in Pd₂MnSb it was 15% too large (Phys. Rev. C 13, OSTI 7362589).", "The isomer shift is against CaSnO₃ or SnO₂, from the density at the nucleus by a straight line that is fitted to the measured shifts of 27 sites. How well it ranks similar crystals hasn't been tested.", "Spin–orbit coupling is left out, which can move the gradients at and beside Sn. In our tests it moved some heavy elements' by next to nothing, and Bi's in Bi₂Se₃ by over half.", "The gradients are those of the magnetic state, whose order, uneven filling of the orbitals or slight distortion can give a site a gradient or an asymmetry that the structure's symmetry forbids.", "The remaining notes are on the crystal's structure and ground state.", "r²SCAN can give a metal moments that are too large, or that the real one lacks, and can choose the wrong order."], "structure": {"cell": {"a": 7.99, "c": 3.654}, "sites": [["Sc", "3f", 0.3936, 0, 0], ["Sc", "3g", 0.757, 0, 0.5], ["Rh", "1a", 0, 0, 0], ["Sn", "2d", "1/3", "2/3", 0.5]], "relaxed_in": "r²SCAN", "starting_structure": "a calculated one from the Alexandria database"}, "values": {"sites": {"Sn": {"isomer_shift_mm_per_s": 1.81, "quadrupole_splitting_mm_per_s": -1.37, "Vzz_1e21_V_per_m2": 16.5, "asymmetry": 0, "Vzz_axis": "along c", "contact_hyperfine_field_T": null}}}, "ground_state": {"method": "r²SCAN", "program": "dft", "energy_above_hull_meV_per_atom": 32, "magnetic_order": "ferromagnetic"}, "notes_on_the_results": {"notes": ["At Sn the calculation gives a contact hyperfine field of −7.9 T, counted as positive along the crystal's net spin moment.", "By Löwdin's projections, Sn's valence shell holds 1.46 s and 3.49 p electrons, of which the p orbital along the axis of Vzz holds 1.01 electrons, and the two across it 1.24 each on average. These counts move charge from anions to cations, so they compare only between sites with like neighbours, and to about 0.03 electron. In our tests such counts followed large changes of a gradient, but not always those of about 10%. In a few test crystals an s electron was worth about +3.6 mm/s of shift, and a p electron −0.4."]}, "run_times": {"this_property": ["r²SCAN single point with electric field gradients, 2 runs (9 atoms, spin-polarised): 62 s (1,088 k-points) and 2.2 min (2,662 k-points) on 16 vCPUs (AMD EPYC).", "r²SCAN single point (9 atoms, 672 k-points, spin-polarised): 53 s on 16 vCPUs (AMD EPYC).", "Together these used 66 vCPU-minutes."]}}